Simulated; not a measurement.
{"formula": "ScSeO4", "space_group": "Pc", "property": "spin–orbit splittings at the band edges", "method": {"name": "r²SCAN with spin–orbit coupling", "program": "dft", "known_error": "In our tests on 11 semiconductors with no atom heavier than tellurium, r²SCAN's split-off energies were typically 5% under the measured ones (in Carrier and Wei, arXiv:cond-mat/0403409), while its gaps are usually too narrow, and its spin splittings have had only one test against measurement (Sakano et al., arXiv:1205.3005)."}, "notes": ["The bands, and so the gap, were made self-consistent with spin–orbit coupling, with no atom moved.", "Coordinates of k are in the reciprocal axes of the conventional cell.", "The remaining notes are on the crystal's structure and ground state.", "The gap in r²SCAN is typically 20 to 30% too narrow, by our tests."], "values": {"r²SCAN_gap_without_the_coupling_eV": 3.76, "r²SCAN_gap_with_the_coupling_eV": 3.76, "valence_top_at": "zone-boundary point k = (0.5, 0.5, 0)", "conduction_bottom_at": "zone-boundary point k = (0, 0.5, 0)", "valence_spin_splitting_meV": 0, "valence_spin_splitting_coefficient_α_eV_Å": "under 0.05", "conduction_spin_splitting_meV": 0, "conduction_spin_splitting_coefficient_α_eV_Å": "under 0.05"}, "structure": {"cell": {"a": 5.208, "b": 9.926, "c": 7.445, "beta": 118.58}, "sites": [["Sc", "2a", 0, 0.1622, 0], ["Sc", "2a", 0.3485, 0.3279, 0.7593], ["Se", "2a", 0.4859, 0.0722, 0.5124], ["Se", "2a", 0.8479, 0.4141, 0.2664], ["O", "2a", -0.0009, 0.307, 0.4549], ["O", "2a", 0.0689, 0.4608, 0.8045], ["O", "2a", 0.246, 0.1877, 0.8805], ["O", "2a", 0.3445, 0.1587, 0.2919], ["O", "2a", 0.532, 0.4692, 0.229], ["O", "2a", 0.6233, 0.2039, 0.6926], ["O", "2a", 0.789, 0.333, 0.0521], ["O", "2a", 0.7976, 0.0096, 0.5273]], "relaxed_in": "r²SCAN", "starting_structure": "a calculated one from the Alexandria database"}, "ground_state": {"method": "r²SCAN", "program": "dft", "energy_above_hull_meV_per_atom": 109, "magnetic_order": "none"}, "notes_on_the_results": {"notes": ["Without the coupling, neither edge is a threefold level that lies clear of the other bands, so no split-off energy is given.", "Spins at the valence edge: the band's two branches lie within 1 meV of each other. Near the zone-boundary point k = (0.5, 0.5, 0) they have no splitting that is linear in k, or one with a coefficient under 0.05 eV Å. The fit gives about 0.022, which is too small to be resolved here.", "Spins at the conduction edge: the band's two branches lie within 1 meV of each other. Near the zone-boundary point k = (0, 0.5, 0) they have no splitting that is linear in k, or one with a coefficient under 0.05 eV Å. The fit gives about 0.020, which is too small to be resolved here."]}, "run_times": {"this_property": ["r²SCAN+SOC single point with band energies (24 atoms, 36 k-points, with a search for the band edges over many further k-points): 1.8 min on 16 vCPUs (AMD EPYC)."]}}